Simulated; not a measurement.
{"formula": "Pd8Zn2As", "space_group": "Immm", "property": "electric field gradients and quadrupole couplings", "method": {"name": "r²SCAN", "program": "dft", "known_error": "In our tests on 74 crystals, 83 quadrupole couplings of various elements lay typically 10% from the measured ones, and within 25% four times in five, though small ones can be far off."}, "notes": ["The gradients are for atoms at rest. Vzz is the tensor's principal value of largest size. A coupling is the size of eQVzz/h, for the isotope's tabulated quadrupole moment Q (Stone, IAEA, INDC(NDS)-0833, 2021). A site's number counts its element's sites in the structure's order."], "caution": "Some of these results are doubtful; see the notes after them.", "values": {"sites": {"Pd1": {"Vzz_1e21_V_per_m2": null}, "Pd2": {"Vzz_1e21_V_per_m2": null}, "Pd3": {"Vzz_1e21_V_per_m2": null}, "Zn": {"Vzz_1e21_V_per_m2": -1.08, "asymmetry": 0.28, "isotope": "67Zn", "quadrupole_coupling_size_MHz": 3.2, "highest_NQR_line_MHz": 0.946}, "As": {"Vzz_1e21_V_per_m2": 10.3, "asymmetry": 0.48, "Vzz_axis": "along a", "isotope": "75As", "quadrupole_coupling_size_MHz": 77.8, "highest_NQR_line_MHz": 40.3}}}, "structure": {"cell": {"a": 4.407, "b": 5.676, "c": 13.282}, "sites": [["Pd", "4g", 0, 0.258, 0], ["Pd", "4i", 0, 0, 0.1822], ["Pd", "8l", 0, 0.239, 0.3576], ["Zn", "4j", 0.5, 0, 0.3155], ["As", "2b", 0, 0.5, 0.5]], "relaxed_in": "r²SCAN", "starting_structure": "a calculated one from the Alexandria database"}, "ground_state": {"method": "r²SCAN", "program": "dft", "energy_above_hull_meV_per_atom": 48, "magnetic_order": "none"}, "notes_on_the_results": {"notes": ["In 10²¹ V/m², Vzz comes out as −2.96 (asymmetry 1.00) at Pd1, +2.72 (asymmetry 0.45) at Pd2 and +3.36 (asymmetry 0.30) at Pd3. That isn't given as a value, since it's what is left of large parts that cancel, on which our codes have disagreed.", "By Löwdin's projections, As's p orbital along the axis of Vzz holds 1.11 electrons, and the two across it 1.16 each on average. These counts move charge from anions to cations, so they compare only between sites with like neighbours, and to about 0.03 electron. In our tests an imbalance of under 0.2 electron followed the gradient poorly.", "At Zn, a coarser mesh of k-points may change the gradient by up to a quarter, or by 0.04 × 10²¹ V/m² where it is small.", "Where the asymmetry is near 1, Vzz's sign and axis say little."]}, "run_times": {"this_property": ["r²SCAN single point with electric field gradients (11 atoms, 1,125 k-points): 24 s on 16 vCPUs (Intel Xeon).", "r²SCAN single point with electric field gradients (11 atoms, 540 k-points): 54 s on 4 vCPUs (Intel Xeon).", "r²SCAN single point (11 atoms, 540 k-points): 89 s on 4 vCPUs (Intel Xeon).", "Together these used 16 vCPU-minutes."]}}